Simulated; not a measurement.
{"formula": "Si2Se3S", "space_group": "Cm", "property": "point defect", "of": {"defect": "interstitial Si"}, "method": {"name": "r²SCAN+rVV10 supercell at one k-point, searched from several starting structures in PBEsol, corrected for its size, and set against HSE06's band edges", "program": "VASP 6.6.1, with our DFT code for the band edges and the permittivity, and pydefect 0.10.1 for the correction", "known_error": "This sort of defect wasn't checked systematically, but donors' levels deeper than 0.1 eV were 0.4 eV from measured ones on average, and anion vacancies' 0.6 eV; formation energies were 0.5 eV off for Schottky and Frenkel pairs, nearly all in halides, and a like calculation of neutral oxygen vacancies was 0.8 eV off."}, "notes": ["Charges from +4 to −2 were calculated, in a supercell of 48 atoms whose images lie 11.5 Å apart. There, at one mean-value k-point, away from Γ, VASP relaxed 25 defect structures with PBEsol, and then, with r²SCAN+rVV10, the best at each charge that the defect held. A relaxation stops, often at its first step in the second functional, once it is predicted to gain under 4 meV more in the first or 8 meV in the second, and that gain is counted. One that runs out of steps may have up to 50 meV left. The size correction (after Kumagai and Oba) uses a static permittivity of 4.0 to 8.8 by axis.", "Each charge's spin was chosen at a k-point that splits degenerate levels, and in PBEsol unless another came close there, so a higher one may be the true one. Only its likeliest places were calculated, so a lower one may have been missed. Only the nearest neighbours are listed, so longer bonds may be left out.", "The remaining notes are on the crystal's structure and ground state.", "The gap in r²SCAN+rVV10 is typically 20 to 30% too narrow, by our tests."], "caution": "Some of these results are doubtful; see the notes after them.", "values": {"stable_charges": null, "transition_levels": null, "formation_energy_with_fermi_level_at_valence_band_top_eV": null, "formation_energy_with_fermi_level_in_mid_gap_eV": null}, "structure": {"cell": {"a": 11.293, "b": 5.759, "c": 5.856, "beta": 121.02}, "sites": [["Si", "4b", 0, 0.2467, 0], ["Se", "2a", 0.1249, 0, 0.3472], ["Se", "2a", 0.3727, 0, 0.0863], ["Se", "2a", 0.6225, 0, 0.9012], ["S", "2a", 0.8865, 0, 0.6876]], "relaxed_in": "r²SCAN+rVV10", "starting_structure": "a calculated one from the Open Quantum Materials Database"}, "ground_state": {"method": "r²SCAN+rVV10", "program": "our DFT code", "energy_above_hull_meV_per_atom": 17, "magnetic_order": "none"}, "notes_on_the_results": {"notes": ["The band edges are HSE06's, by our DFT code, 2.9 eV apart. Aligned by the mean electrostatic potential, HSE06's valence-band top lies 0.36 eV below r²SCAN+rVV10's, and its conduction-band bottom 0.28 eV above r²SCAN+rVV10's, whose gap is 2.25 eV with the supercell's settings. Unless it is said below, a deep level stays put while those edges move, so its depth changes by that edge's shift.", "The defect's levels aren't settled, since at a charge of +4, +2, 0 and −2 the whole cell rearranged. Started from the same rearrangement, the perfect supercell gains nothing that matters in PBEsol, so the rearrangement is the defect's own, and reaches too far for this cell.", "The study goes on without counting those runs of the defect, so none of the numbers below is settled. That leaves no calculated state at a charge of +4, though one there may be stable. It may lie far lower, so any formation energy below may be far too high, and any charge beyond those that were calculated is a guess. As the Fermi level rises through the gap, the defect's charge goes from +2 to +1, then 0, then −1. (+2/+1) lies 0.46 eV above the valence-band top and 2.43 eV below the conduction-band bottom. (+1/0) lies 0.84 eV above the valence-band top and 2.05 eV below the conduction-band bottom. (0/−1) lies 2.15 eV above the valence-band top and 0.74 eV below the conduction-band bottom.", "At a charge of +2, it has 4 Se at 2.52 to 2.82 Å and 1 S at 2.63 Å. At a charge of +1, with one unpaired electron and 43% of the atoms' spin on one Si, it has 1 S at 2.38 Å and 2 Se at 2.50 to 3.02 Å. At a charge of 0, it has 1 S at 1.95 Å and 2 Si at 2.30 Å, and one S atom has moved 1.8 Å away from it. At a charge of −1, with one unpaired electron and 67% of the atoms' spin on one S and one Si, it has 1 S at 2.00 Å and 2 Si at 2.30 Å, and one S atom has moved 1.9 Å away from it.", "Formation energy, not settled: 2.59 eV with the Fermi level in mid-gap (1.28 eV at the valence-band top and 1.85 eV at the conduction-band bottom), under the conditions of growth that favour the defect most, with a chemical potential, counted from the element at 0 K, of 0.00 eV for Si, in equilibrium with elemental Si. Under the conditions that favour it least, it costs 1.51 eV more. These energies put the crystal 17 meV per atom above its competing phases of other formulas, which is within the functional's error, so it is taken as level with them, which narrows the chemical potentials' range or fixes them.", "At a charge of +1 the defect can capture an electron from the conduction-band bottom, which frees 2.05 eV. Its luminescence isn't settled, since its levels aren't, so these numbers are only for information. The atoms then rearrange, by 29.7 amu^½ Å in mass-weighted distance, and give 1.01 eV to phonons, so the emission peaks at 1.04 eV. Of that relaxation, 0.07 eV is the correction for the cell's size, mostly for the ions' polarisation beyond it. The motion and its forces are only those within the cell. An atom moves by 1.5 Å or more, so that distance is too long if a like site lies nearer. By the forces that set off that motion, the phonons' mean energy is 11 meV, and so the Huang–Rhys factor is 92. That makes the band 0.25 eV wide at half its height in the cold, and 0.54 eV at 300 K. The two states' parabolas cross 0.27 eV up, which is the classical barrier to capture without light. Any error in HSE06's gap passes into these energies.", "At a charge of +4, +2, 0 and −2 at least one starting structure didn't settle, or rearranged the whole cell, and is left out.", "These further numbers aren't settled. States at a charge of +4, +2, 0 and −2 aren't counted, since the whole cell rearranged. If they are counted, then by r²SCAN+rVV10's own states, at +4, +2, +1, 0, −1 and −2, (+2/0) lies 0.69 eV above the valence-band top, (0/−2) lies 0.33 eV below the conduction-band bottom and the uncounted state at a charge of +4 misses being stable by 2.36 eV. The formation energy in mid-gap is then 2.16 eV, under the conditions of growth that favour the defect most."]}, "run_times": {"this_property": ["Our DFT code, r²SCAN single point, 2 runs (6 atoms): 9 s (60 k-points) and 13 s (245 k-points) on 4 vCPUs (AMD EPYC).", "Our DFT code, r²SCAN single point with band energies, 3 runs (6 atoms): from 8 s (60 k-points, bands at 15 k-points) to 16 s (60 k-points, bands at 118 k-points) on 4 vCPUs (AMD EPYC), summing to 36 s.", "Our DFT code, HSE06 single point with band energies (6 atoms, 60 k-points, bands at 3 k-points): 42 s on 16 vCPUs (AMD EPYC).", "Our DFT code, r²SCAN DFPT Γ-point phonons, permittivity and Born charges with their ground state (6 atoms, 120 k-points, further k-points of its own for the field's response): 22 s on 16 vCPUs (AMD EPYC).", "pydefect, finite-size charge corrections, 28 runs: 2 to 4 s each on 4 vCPUs (AMD EPYC), summing to 61 s.", "Its runs, timed or not, include those on the perfect crystal, and any on an element, but not those behind its hull of competing phases."]}}